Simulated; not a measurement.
{"material": "amorphous Hf₄₆Zr₃₆Al₁₈ oxynitride with 13% N", "nominal_atomic_percent": {"Al": 6.44, "Hf": 16.47, "N": 8.35, "O": 55.86, "Zr": 12.89}, "how_its_cells_were_made": "The learned potential PET-MAD-S 1.6 cooled 6 melts of about 101 atoms (starting temperature 4300 to 4400 K) at 95 to 290 K/ps, with its pressure corrected to DFT's, to 45% of their starting temperature, and then to 300 K in a few ps. VASP, in r²SCAN+rVV10 without spin, then relaxed each glass's atoms and volume at 0 K. Springs kept the hot anions from pairing. So fast a quench leaves more disorder than a real glass has, and the composition may really crystallise or unmix.", "cell": "Number 1 of 6. One cell's values scatter about the glass's.", "atoms_in_the_cell": {"Al": 6, "Hf": 16, "N": 8, "O": 55, "Zr": 13}, "structure": {"method": "A learned potential's quench, last relaxed in r²SCAN+rVV10 by our DFT code.", "cubic_cell_side_angstrom": 10.765, "positions_angstrom": {"Al": [[9.88, 3.96, 2.59], [8.45, 9.7, 4.01], [9.94, 6.74, 0.95], [7.76, 2.83, 0.14], [6.82, 4.14, 5.06], [0.48, 6.79, 8.77]], "Hf": [[2.57, 6.3, 0.01], [1.78, 2.02, 0.57], [3.32, 6.59, 6.9], [9.11, 5.91, 7.05], [3.05, 0.56, 3.66], [9.98, 0.46, 10.15], [1.32, 0.06, 8.14], [3.87, 3.6, 5.61], [1.04, 8.93, 4.64], [3.24, 7.05, 3.67], [6.77, 3.82, 8.03], [10.34, 1.12, 2.95], [6.44, 3.86, 2.37], [6.52, 6.14, 10.08], [7.79, 8.75, 0.92], [4.26, 0.94, 8.18]], "N": [[0.7, 3.17, 2.0], [2.83, 4.56, 7.07], [6.11, 2.36, 0.88], [6.76, 9.62, 4.96], [5.41, 10.6, 9.83], [9.8, 8.6, 4.73], [1.05, 10.76, 3.7], [0.29, 0.61, 1.11]], "O": [[4.78, 7.76, 7.93], [0.73, 1.94, 9.58], [10.09, 7.65, 7.79], [6.1, 9.84, 1.55], [3.5, 9.37, 4.14], [4.54, 1.7, 6.14], [3.13, 10.01, 8.49], [10.72, 5.18, 8.22], [5.25, 4.83, 9.0], [2.42, 1.69, 7.64], [7.79, 7.05, 5.83], [7.77, 9.23, 7.69], [2.74, 8.46, 0.28], [7.72, 8.25, 2.97], [6.39, 8.15, 10.3], [9.03, 0.3, 5.3], [7.57, 5.06, 3.73], [8.19, 4.13, 6.44], [4.77, 7.25, 5.43], [9.97, 5.73, 2.42], [8.43, 9.95, 10.25], [1.58, 8.05, 2.86], [3.56, 1.67, 10.18], [3.04, 5.17, 4.44], [4.85, 7.44, 2.66], [2.94, 0.36, 1.65], [2.21, 6.99, 8.61], [5.57, 2.38, 8.82], [2.72, 2.48, 4.27], [5.66, 10.48, 7.21], [10.04, 5.78, 5.3], [5.24, 3.84, 3.92], [0.89, 9.76, 6.53], [7.26, 2.44, 4.67], [2.64, 5.83, 1.94], [9.93, 0.19, 8.05], [2.12, 7.42, 5.55], [0.02, 2.75, 6.88], [5.64, 4.36, 6.36], [7.39, 6.04, 8.21], [4.42, 6.69, 10.34], [3.49, 3.02, 1.54], [8.75, 10.74, 2.62], [10.06, 8.48, 1.28], [5.12, 0.58, 3.49], [9.83, 2.86, 4.03], [0.74, 9.84, 9.86], [8.25, 6.75, 0.45], [8.36, 1.64, 9.82], [0.46, 6.56, 10.54], [5.72, 4.95, 0.92], [8.47, 3.38, 1.67], [2.52, 4.27, 10.1], [7.46, 1.7, 7.19], [7.64, 4.19, 9.84]], "Zr": [[9.55, 9.4, 6.75], [9.16, 2.26, 5.92], [4.99, 0.69, 0.92], [1.36, 3.58, 8.1], [2.4, 4.0, 2.84], [4.38, 8.69, 9.69], [4.56, 3.55, 10.39], [1.17, 9.39, 1.23], [7.18, 0.13, 8.75], [8.89, 6.72, 4.05], [5.52, 9.15, 3.37], [6.26, 0.85, 5.45], [6.25, 8.23, 6.52]]}}, "density": {"method": "The volume that VASP's r²SCAN+rVV10 gave after the learned potential's quench.", "known_error": "It was 4% from the measured density (root mean square) in 45 oxide glasses and dense films.", "g_per_cm3": 6.92}, "thermal_conductivity": {"method": "Calculated by the harmonic theory of Allen and Feldman, in r²SCAN+rVV10 without spin, by our plane-wave PAW DFT code. That relaxed the cell's atoms again at its volume, to 0.003 eV/Å, and found its force constants by perturbation theory, at 500 eV and Γ. They were interpolated to 4×4×4 wavevectors, with the long-ranged forces of the Born charges. A mode's diffusivity sums its couplings to the others by the heat flux, and we gave that sum's delta function a Gaussian's standard deviation of 1.2 meV, which is four spacings of the lower half of the modes. The modes have Bose–Einstein statistics, and the structure is frozen at every temperature. Anharmonicity, the long free paths of sound waves, any electrons' heat and a film's interfaces are left out.", "known_error": "It usually reads low, and it failed its check on films. For about 55 bulk oxide glasses at room temperature, it gave a median 0.8 of the measured value, and 0.65 to 1.1 for eight in ten. About a quarter of those were measured as diffusivities, which we multiplied by our own heat capacities. For 19 oxide and nitride films the median was 0.8 too, but that range was 0.5 to 1.6, and it predicted the changes between one laboratory's films no better than assuming none. In–Zn and In–Ga–Zn oxides read 0.45 to 0.75, and no oxide of Hf or Zr could be checked. Other temperatures are nearly unchecked, and the cold values can be much lower still, as Si₃N₄'s was at 100 K.", "at_300_k_w_per_m_k": 0.825, "along_x_y_and_z_at_300_k_w_per_m_k": [0.83, 0.832, 0.814], "by_temperature_w_per_m_k": {"100 K": 0.394, "150 K": 0.553, "200 K": 0.674, "250 K": 0.762, "300 K": 0.825, "400 K": 0.906, "500 K": 0.952, "600 K": 0.979}}, "dielectric_response": {"method": "Perturbation theory in r²SCAN+rVV10 by our DFT code, on a shifted 2×2×2 mesh, with the ions' part from the harmonic modes at Γ. One soft mode can dominate that part in a cell.", "known_error": "These weren't themselves checked against measurements. In 356 oxide cells both constants were a median 2% above those of a method in VASP, whose static constant erred by about 25% against measured oxides. That one was 1.6 to 1.8 times too high for five of nine films with much La or Zr, and only 0.4 to 0.6 of the four highest measured constants, those of Nb₂O₅, SrTa₂O₆, LaLuO₃ and a bismuth borate.", "electronic_dielectric_constant": 4.49, "static_dielectric_constant": 21.0, "mean_born_charges_e": {"Al": 2.9, "Hf": 4.85, "N": -3.03, "O": -2.47, "Zr": 5.0}}, "notes_on_the_results": {"remarks": ["1 of the 6 melts showed Bragg peaks at first, and ended amorphous only when cooled again, faster."]}, "run_times": ["r²SCAN+rVV10 relaxation, perturbation theory with a field and Allen–Feldman sums in our DFT code (98 atoms): 666 s on 16 vCPUs (AMD EPYC)."]}